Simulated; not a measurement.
{"formula": "Na3VB6O13", "space_group": "P2_12_12_1", "property": "relaxed structure and ground state", "method": {"name": "PBEsol", "program": "VASP 6.6.1", "in_general": "The crystal is relaxed with density functional theory in VASP, a plane-wave PAW code, using PBEsol, a GGA functional, with spin. DFT starts from a learned potential's guess (PET-MAD or PET-OMat) where that lies near the starting structure, and from the starting structure too where the guess goes far. A few collinear magnetic orders are tried wherever a moment survives, and the relaxation keeps the starting symmetry unless such an order lowers it. All this is at 0 K, for perfectly ordered crystals, without zero-point energy, spin–orbit coupling, a Hubbard U or long-range dispersion forces. VASP gives the energies, forces and stresses, and our own optimiser moves the atoms and the cell, with the stress corrected for the finite cutoff."}, "values": {"volume_Å3_per_atom": 10.75, "density_g_per_cm3": 2.64, "formation_energy_eV_per_atom": -2.428, "band_gap_eV": 3.5, "least_direct_gap_eV": 3.5, "magnetic_order": "none"}, "structure": {"cell": {"a": 7.685, "b": 10.226, "c": 12.585}, "sites": [["Na", "4a", 0.1291, 0.0045, 0.0204], ["Na", "4a", 0.2344, 0.2919, 0.2623], ["Na", "4a", 0.2422, 0.7272, 0.2609], ["V", "4a", 0.0504, 0.988, 0.7455], ["B", "4a", 0.0289, 0.6298, 0.0765], ["B", "4a", 0.0295, 0.3709, 0.0759], ["B", "4a", 0.0966, 0.0015, 0.2761], ["B", "4a", 0.2002, 0.2748, 0.5058], ["B", "4a", 0.2041, 0.7255, 0.5036], ["B", "4a", 0.2215, 0.5018, 0.9424], ["O", "4a", 0.0234, 0.8416, 0.7977], ["O", "4a", 0.0345, 0.1177, 0.3135], ["O", "4a", 0.0416, 0.0945, 0.8437], ["O", "4a", 0.0372, 0.8848, 0.315], ["O", "4a", 0.1111, 0.8389, 0.4962], ["O", "4a", 0.107, 0.5003, 0.0404], ["O", "4a", 0.1165, 0.1585, 0.4928], ["O", "4a", 0.1183, 0.5195, 0.8454], ["O", "4a", 0.1589, 0.3863, 0.4491], ["O", "4a", 0.163, 0.7279, 0.0758], ["O", "4a", 0.1662, 0.2743, 0.0785], ["O", "4a", 0.1796, 0.6204, 0.4363], ["O", "4a", 0.2242, 0.0011, 0.1985]], "relaxed_in": "PBEsol", "starting_structure": "a measured one from the Crystallography Open Database", "before_relaxation": {"space_group": "P2_12_12_1", "cell": {"a": 7.736, "b": 10.188, "c": 12.57}, "sites": [["Na", "4a", 0.1306, 0.0018, 0.0246], ["Na", "4a", 0.2315, 0.2884, 0.2622], ["Na", "4a", 0.236, 0.721, 0.2615], ["V", "4a", 0.0479, 0.9927, 0.7483], ["B", "4a", 0.0315, 0.6298, 0.0751], ["B", "4a", 0.0324, 0.3701, 0.0746], ["B", "4a", 0.096, 0.0005, 0.2776], ["B", "4a", 0.1987, 0.2742, 0.5053], ["B", "4a", 0.1994, 0.726, 0.5051], ["B", "4a", 0.225, 0.5015, 0.9411], ["O", "4a", 0.0269, 0.8519, 0.8116], ["O", "4a", 0.0315, 0.117, 0.3147], ["O", "4a", 0.0365, 0.1083, 0.8386], ["O", "4a", 0.0358, 0.884, 0.3163], ["O", "4a", 0.108, 0.8393, 0.4981], ["O", "4a", 0.11, 0.4998, 0.0392], ["O", "4a", 0.1118, 0.1585, 0.4954], ["O", "4a", 0.124, 0.5103, 0.8428], ["O", "4a", 0.1614, 0.3841, 0.4459], ["O", "4a", 0.1652, 0.7283, 0.0754], ["O", "4a", 0.1669, 0.2728, 0.077], ["O", "4a", 0.1709, 0.6195, 0.4392], ["O", "4a", 0.2247, 0.0007, 0.2017]]}}, "measured": ["The calculation began from the structure of COD 4502270 (Fan et al., Crystal Growth & Design, 2009, doi:10.1021/cg900877h)."], "notes_on_the_results": {"notes": ["Relaxed Na₃VB₆O₁₃: space group P2_12_12_1, 92 atoms in the primitive cell, 10.75 Å³ per atom, 2.64 g/cm³", "Neighbours: Na1 has 8 O at 2.36 to 2.92 Å [1 more O at 3.36 Å]. Na2 has 7 O (6 at 2.35 to 2.61 and 1 at 2.95 Å) [1 more O at 3.08 Å]. Na3 has 8 O at 2.35 to 2.94 Å [1 more O at 3.33 Å]. V has 4 O (2 at 1.65, 1 at 1.76 and 1 at 1.83 Å) [VO₄ tetrahedron, uneven bonds, angles 104 to 118°]. B1, B2 and B6 have 4 O at 1.44 to 1.52 Å. B3, B4 and B5 have 3 O at 1.36 to 1.38 Å. O1 has 1 V at 1.65 Å and 2 Na at 2.35 and 2.39 Å. O2, O4, O9 and O12 have 2 B at 1.36 to 1.47 Å (121 to 124° apart) and 2 Na at 2.35 to 2.71 Å. O3 has 1 V at 1.65 Å and 3 Na (1 at 2.50, 1 at 2.68 and 1 at 2.95 Å). O5 and O7 have 2 B at 1.36 to 1.45 Å (128 to 129° apart) and 1 Na at 2.58 to 2.59 Å. O6 has 3 B at 1.52 Å. O8 and O13 have 1 B at 1.38 to 1.47 Å, 1 V at 1.76 to 1.83 Å (B–O–V 116 to 157°) and 2 Na (1 at 2.36 to 2.47 and 1 at 2.91 to 2.94 Å). O10 and O11 have 2 B at 1.37 to 1.44 Å (121 to 123° apart) and 2 Na (1 at 2.38 to 2.41 and 1 at 2.87 to 2.92 Å). The shortest Na–B distance is 2.94 Å, Na–V 3.23 Å and Na–Na 3.73 Å.", "DFT ends in this structure both from the starting structure and from a learned potential's guess.", "Formation energy: −2.428 eV per atom, from bcc Na (space group Im-3m), bcc V (space group Im-3m), α-rhombohedral B (space group R-3m) and O₂ molecules.", "Magnetism: no moments survive from a start with parallel spins.", "Band gap (PBEsol): 3.50 eV, direct, at Γ."]}, "run_times": {"this_calculation": ["The learned potential PET-OMat, first guess at the structure, which DFT may not use (92 atoms): 46 s on 4 vCPUs (AMD EPYC).", "VASP, PBEsol single point, 3 runs (92 atoms): from 16 min (8 k-points, spin-polarised, light settings) to 31 min (24 k-points) on 32 vCPUs, summing to 63 min.", "The learned potential PET-OMat, finite-difference Hessian to precondition DFT's relaxation, 2 runs (92 atoms): 45 to 50 s each on 4 vCPUs (AMD EPYC).", "VASP, PBEsol relaxation, 2 runs (92 atoms): 29 min (4 k-points, 8 steps) and 46 min (8 k-points, 7 steps) on 32 vCPUs.", "VASP, PBEsol single point with band energies (92 atoms, 12 k-points, bands at 49 k-points): 85 min on 32 vCPUs (Intel Xeon).", "Together these used 119 vCPU-hours."]}}